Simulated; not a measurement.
{"formula": "CaRu2GeAs", "space_group": "I4mm", "property": "optical response and colour of a metal", "method": {"name": "r²SCAN", "program": "dft", "known_error": "In our tests on 21 metals, its reflectance near 633 nm missed the measured one by 4 percentage points in the median, but by 19 to 28 in copper, TiN and AuAl₂, and in an earlier test by 38 in VN."}, "notes": ["The spectrum is that of independent particles, without local fields or spin–orbit coupling. The free electrons' damping isn't calculated, but taken as 0.1 eV. The transitions between bands are smeared by 0.1 eV, and their lifetimes, which would smooth peaks and dips, are left out.", "A reflectance is a flat surface's at normal incidence, and the colour is that of its mirror reflection in daylight. They and ε are means over polarisations. The film is free-standing and has that mean ε, and the sunlight is AM1.5G. The sphere is far smaller than the wavelength, and a value for a range is a mean over photon energy.", "The lowest plasmon is taken as the first energy at which ε₁ rises through zero with an ε₂ under 2, or under 5 if that zero is sharp. The strongest peak of energy loss can lie far higher. Over 8 eV ε₁ often grazes zero, so the plasmon can be many eV wide, and another zero could have counted. Its energy hasn't been tested against measurement."], "structure": {"cell": {"a": 4.22, "c": 10.097}, "sites": [["Ca", "2a", 0, 0, 0], ["Ru", "4b", 0, 0.5, 0.2489], ["Ge", "2a", 0, 0, 0.3672], ["As", "2a", 0, 0, 0.6337]], "relaxed_in": "r²SCAN", "starting_structure": "a calculated one from the Open Quantum Materials Database"}, "values": {"unscreened_plasma_energy_of_free_electrons_eV": 3.72, "least_unscreened_plasma_energy_over_polarisations_eV": 3.51, "polarisation_of_plasmon_and_onset": "along c", "lowest_plasmon_eV": 17.38, "interband_onset_eV": null, "reflectance_percent": {"450 nm": 38, "550 nm": 44, "633 nm": 47, "650 nm": 46}, "permittivity_at_633_nm": {"ε1": 6.3, "ε2": 17}, "interband_ε2": {"0.5 eV": 20, "0.75 eV": 15, "1 eV": 16, "1.25 eV": 14, "1.5 eV": 12, "2 eV": 17, "3 eV": 11, "5 eV": 7.7}, "colour_CIELAB": {"L*": 73, "a*": 0, "b*": 6, "C*": 6}, "sunlight_absorbed_by_an_opaque_piece_percent": 54, "daylight_through_a_10_nm_film_percent": 31, "width_of_hyperbolic_range_eV": 0.0, "absorption_of_a_small_sphere_in_water_um2_per_um3": {"400 to 700 nm": 15, "700 to 1350 nm": 7.5}, "mean_interband_ε2_from_800_to_2500_nm": 15}, "ground_state": {"method": "r²SCAN", "program": "dft", "energy_above_hull_meV_per_atom": 0, "magnetic_order": "none"}, "notes_on_the_results": {"notes": ["The free electrons' plasma energy is 3.72 eV (3.5 across c and 4.1 along c). The plasmon is given for light polarised along c, where the crystal conducts best. That polarisation's ε₁ first rises through zero at 1.00 eV, but with an ε₂ of 16 that is too damped to count as a plasmon. The lowest zero that is sharp, or has little loss, is the plasmon at 17.38 eV.", "Up to 8 eV, the mean ε₂ of the transitions between bands has local peaks of 17 at 2.0 eV and 12 at 3.9 eV. For light polarised along c, the ε₂ of the transitions between bands is already over 1 at 0.3 eV, the lowest energy that is looked at, so no onset is given. A clear window, in which it stays under 1 just above the plasmon, is looked for only where the plasmon lies under 5 eV.", "At 633 nm, depending on the polarisation, it reflects 49% across c and 43% along c, a contrast of 6 points.", "Between 0.5 and 5 eV, a small sphere of it in water absorbs with its most prominent peak at 1.48 eV, where its cross-section for each volume is 9.8 μm² per μm³ and ε is −0.39 + 8.9i for the polarisation that absorbs most. By 5 eV that cross-section has risen further, to 51. The sphere's plasmon needs ε₁ near −3.5 and a small ε₂.", "From 6.91 eV to 8 eV, the highest that is looked at, ε₁ is negative for one polarisation and positive for another, and that is the widest of several such stretches. But to count as hyperbolic it has to be larger in size than ε₂ in both, and no such range is 0.05 eV wide. Within that stretch it comes nearest at 7.13 eV, where ε is 0.85 + 6.4i across c and −1.0 + 7.9i along c."]}, "run_times": {"this_property": ["r²SCAN single point with independent-particle optics (5 atoms, 600 k-points, 42 empty bands): 3.2 min on 4 vCPUs (AMD EPYC)."]}}